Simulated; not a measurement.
{"formula": "Y2NiGa3", "space_group": "P3m1", "property": "optical response and colour of a metal", "method": {"name": "r²SCAN", "program": "dft", "known_error": "In our tests on 21 metals, its reflectance near 633 nm missed the measured one by 4 percentage points in the median, but by 19 to 28 in copper, TiN and AuAl₂, and in an earlier test by 38 in VN."}, "notes": ["The spectrum is that of independent particles, without local fields or spin–orbit coupling. The free electrons' damping isn't calculated, but taken as 0.1 eV. The transitions between bands are smeared by 0.1 eV, and their lifetimes, which would smooth peaks and dips, are left out.", "A reflectance is a flat surface's at normal incidence, and the colour is that of its mirror reflection in daylight. They and ε are means over polarisations. The film is free-standing and has that mean ε, and the sunlight is AM1.5G. The sphere is far smaller than the wavelength, and a value for a range is a mean over photon energy. The dip is the lowest clear local minimum from 390 to 750 nm, and its place is only rough.", "The lowest plasmon is taken as the first energy at which ε₁ rises through zero with an ε₂ under 2, or under 5 if that zero is sharp. The strongest peak of energy loss can lie far higher. Over 8 eV ε₁ often grazes zero, so the plasmon can be many eV wide, and another zero could have counted. Its energy hasn't been tested against measurement."], "caution": "The crystal's structure or ground state is in some doubt; see the notes after the results.", "values": {"unscreened_plasma_energy_of_free_electrons_eV": 3.03, "least_unscreened_plasma_energy_over_polarisations_eV": 2.72, "polarisation_of_plasmon_and_onset": "across c", "lowest_plasmon_eV": 13.9, "interband_onset_eV": null, "reflectance_percent": {"450 nm": 47, "550 nm": 57, "633 nm": 58, "650 nm": 57}, "permittivity_at_633_nm": {"ε1": 3.8, "ε2": 25}, "dip_in_reflectance": {"wavelength_nm": 720, "reflectance_percent": 49}, "interband_ε2": {"0.5 eV": 42, "0.75 eV": 47, "1 eV": 35, "1.25 eV": 27, "1.5 eV": 26, "2 eV": 25, "3 eV": 12, "5 eV": 9.4}, "colour_CIELAB": {"L*": 80, "a*": 0, "b*": 9, "C*": 9}, "sunlight_absorbed_by_an_opaque_piece_percent": 44, "daylight_through_a_10_nm_film_percent": 23, "width_of_hyperbolic_range_eV": 0.0, "absorption_of_a_small_sphere_in_water_um2_per_um3": {"400 to 700 nm": 17, "700 to 1350 nm": 5.5}, "mean_interband_ε2_from_800_to_2500_nm": 36}, "structure": {"cell": {"a": 4.231, "c": 7.605}, "sites": [["Y", "1a", 0, 0, 0], ["Y", "1a", 0, 0, 0.4631], ["Ni", "1b", "1/3", "2/3", 0.2023], ["Ga", "1b", "1/3", "2/3", 0.7712], ["Ga", "1c", "2/3", "1/3", 0.2392], ["Ga", "1c", "2/3", "1/3", 0.6928]], "relaxed_in": "r²SCAN", "starting_structure": "a calculated one from the Materials Project"}, "ground_state": {"method": "r²SCAN", "program": "dft", "energy_above_hull_meV_per_atom": 44, "magnetic_order": "none"}, "notes_on_the_results": {"notes": ["The free electrons' plasma energy is 3.03 eV (3.2 across c and 2.7 along c). The plasmon is given for light polarised across c, where the crystal conducts best. That polarisation's ε₁ first rises through zero at 0.43 eV, but with an ε₂ of 45 that is too damped to count as a plasmon. The lowest zero that is sharp, or has little loss, is the plasmon at 13.90 eV.", "Up to 8 eV, the mean ε₂ of the transitions between bands has a local peak of 49 at 0.7 eV. For light polarised across c, the ε₂ of the transitions between bands is already over 1 at 0.3 eV, the lowest energy that is looked at, so no onset is given. A clear window, in which it stays under 1 just above the plasmon, is looked for only where the plasmon lies under 5 eV.", "At 633 nm, by axis, ε is 11 + 28i across c and −11 + 19i along c. Depending on the polarisation, it reflects 55% across c and 66% along c, a contrast of 11 points.", "Between 0.5 and 5 eV, a small sphere of it in water absorbs with its most prominent peak at 1.62 eV, where its cross-section for each volume is 8.5 μm² per μm³ and ε is 2.9 + 14i for the polarisation that absorbs most. By 5 eV that cross-section has risen further, to 58. The sphere's plasmon needs ε₁ near −3.5 and a small ε₂.", "From 3.53 eV to 4.49 eV, ε₁ is negative for one polarisation and positive for another, and that is the widest of several such stretches. But to count as hyperbolic it has to be larger in size than ε₂ in both, and no such range is 0.05 eV wide. Within that stretch it comes nearest at 4.17 eV, where ε is 1.5 + 11i across c and −1.1 + 8.2i along c.", "The remaining notes are on the crystal's structure and ground state.", "The crystal lies 44 meV per atom above another structure of this formula, one built by analogy with a form of Lu₂CoGa₃, in space group P6_3/mmc."]}, "run_times": {"this_property": ["r²SCAN single point with independent-particle optics (6 atoms, 576 k-points, 90 bands, k·p interpolation between the k-points): 84 s on 4 vCPUs (Intel Xeon)."]}}